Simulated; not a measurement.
{"material": "amorphous SiO₂/largely crystalline HfO₂ with an oxide layer of 50% P and 50% Yb, at 3.6×10¹⁴ cations/cm²", "family": "thinner and thicker dipole layers between amorphous silica and largely crystalline hafnia", "design": {"dopant": "P", "codopant": "Yb", "share": 50, "cations": 4}, "added_cations_1e14_per_cm2": {"P": 1.81, "Yb": 1.81}, "method": "Learned potentials made this structure. NEP89 quenched the two films, and PET-MAD relaxed them, and then, with every mass set to 25 u, melted the middle of the stack at 5000 K, held it at 3200 K for 4.5 ps, cooled it to 1400 K in 9 ps and then to 100 K, and relaxed it. r²SCAN in VASP at 420 eV (PAW, Γ point, dipole correction) then relaxed it for up to 12 steps, towards 0.12 eV/Å. Atoms tagged 0 stayed where the potentials put them, and those tagged 2 moved as one body. A threshold shift is the vacuum step of a blank, which is the same stack with a layer of HfO₂, less this stack's. The learned potential is poor for open 4f shells, so it melted Lu in place of Yb, and only the DFT relaxation tells the two apart. There Yb is trivalent, with its 4f electrons held in the core, so their levels are left out of the gap. In trials with P alone, at eight cations a cell, no chain of bonds joined the silica to the hafnia in 3 of 16 cells. The shift of such a cell is that of two separate faces with the oxide between them, and not of a bonded gate stack. Our DFT code has no PAW file of Eu, Gd or Yb with 4f in the core, so VASP calculated these cells. The undoped ones are our DFT code's. The blank's layer has as many cations as this one. What HSE06 adds to the blank is taken from a blank with eight. No cell was tested for whether bonds still join the silica to the hafnia.", "check_against_measurements": "At this dose the method failed its check. With La, Al and Y, mean shifts from the blank were 0.165 V off, where predicting no shift gives 0.166, though the three came out in the measured order. From the stack with no layer, which wasn't the check's zero, they were 0.05 V off. The measured values were interpolated or scaled from other doses, and the other elements and quantities are unchecked at this one. No measured shift was compared for P. No measured shift was compared for Yb.", "limits": "There is no silicon channel, gate metal or fixed charge, and the layer was put at the interface by hand. The potentials have no explicit long-range electrostatics. PET-MAD's energies favour large dipoles more than r²SCAN's do, so it probably exaggerates differences between layers. The slab's free faces can set its gap. The melt's height is fixed by an assumed volume for each oxide, which the added thickness mostly repeats.", "note": "This is one small glass. Its step scatters from glass to glass by 0.6 to 1.2 V, depending on the layer, so only the mean of many is a prediction. A state's shares are of its weight inside VASP's PAW spheres, and another division would give other shares.", "zero_of_the_shifts": "The blank only adds HfO₂ to HfO₂, which should shift nothing, yet its vacuum step lies 0.21 ± 0.05 V from that of the stack with no layer, for an unknown cause. So the zero of these shifts is unsure by about that much, and those from the blank were mostly more negative than the measured ones. This layer's mean shift is negative from the blank and positive from the stack with no layer, so the calculation doesn't show which way it moves a threshold.", "threshold_shift_of_all_cells_V": {"mean": -0.205, "standard_error": 0.078, "cells": 126, "mean_from_the_stack_with_no_layer": 0.014}, "r2SCAN": {"vacuum_step_hafnia_less_silica_eV": -2.209, "slab_gap_eV": 3.283, "highest_filled_state_shares": {"O": 0.88, "Si": 0.0, "Hf": 0.01, "P": 0.0, "Yb": 0.11}, "lowest_empty_state_shares": {"O": 0.15, "Si": 0.0, "Hf": 0.85, "P": 0.0, "Yb": 0.0}, "threshold_shift_V": 0.961, "largest_force_left_eV_per_angstrom": 0.166, "dopants": {"P": {"effective_coordination_number": 3.95, "oxygen_bond_angstrom": 1.536, "share_of_its_oxygens_on_Si": 0.0, "share_of_its_oxygens_on_Hf": 0.88}, "Yb": {"effective_coordination_number": 5.18, "oxygen_bond_angstrom": 2.213, "share_of_its_oxygens_on_Si": 0.3, "share_of_its_oxygens_on_Hf": 0.8}}, "Si_O_Si_bridges": 45, "oxygens_on_one_Si": 6, "O_O_bonds": 0}, "structure_from_the_learned_potentials": {"cell_angstrom": [10.5, 10.5, 28.0], "elements": "O O O O O O O O O O Si O O Si O Si O Si Si Si O O Si O Si Si O O O O O O O O O Si Si Si Si O O O O Si Si Si Si O O O O O O Si O Si Si Si O Si Si O O O Si O O O O O O O Hf O O Hf O O O Hf Hf O Hf O Hf Hf Hf Hf O Hf O O Hf O O O Hf Hf Hf O O O O O O O O O O O O Hf Hf O Hf Hf O O O Hf O O Hf O O O O O Hf O O O O O O Hf O O Hf O O O O Hf O P O Yb O O O P Yb O O O", "tags": "000000101001100110010111001110000001011111110011010100101011101010111111111211222211112211212122112222211112221211221211111121212122122122112222111111111111", "positions_angstrom": [[5.554, 1.892, 6.15], [6.562, 4.452, 5.641], [10.26, 9.547, 7.587], [0.335, 1.472, 8.706], [4.855, 10.169, 7.514], [3.696, 0.195, 5.173], [8.817, 5.07, 11.651], [0.95, 10.071, 5.26], [1.412, 9.022, 12.638], [6.982, 8.707, 7.615], [5.445, 3.518, 6.444], [3.593, 7.674, 13.55], [6.553, 7.655, 14.358], [2.313, 3.588, 6.077], [0.058, 5.784, 7.852], [3.533, 7.008, 9.458], [3.116, 3.226, 11.255], [0.138, 5.9, 6.238], [1.889, 1.726, 8.309], [4.042, 6.761, 12.231], [4.656, 7.613, 8.419], [1.929, 7.175, 9.093], [2.02, 8.148, 13.857], [7.483, 3.593, 9.854], [2.177, 0.62, 5.634], [10.296, 10.442, 8.915], [6.963, 3.63, 12.663], [1.963, 0.904, 11.789], [9.05, 2.405, 11.409], [8.821, 9.131, 5.556], [3.919, 3.954, 5.986], [5.776, 3.847, 8.034], [0.394, 7.495, 5.888], [2.238, 0.575, 7.242], [6.264, 9.827, 5.374], [5.808, 10.356, 11.262], [7.304, 8.705, 6.002], [3.192, 1.626, 11.026], [0.603, 6.196, 9.323], [1.09, 6.83, 14.021], [8.865, 0.215, 9.615], [7.052, 6.024, 9.945], [3.823, 7.704, 10.901], [2.694, 4.713, 10.804], [7.601, 5.665, 6.084], [6.919, 4.729, 8.838], [8.74, 0.851, 11.124], [4.579, 0.902, 11.429], [7.612, 5.646, 7.706], [3.714, 5.384, 9.675], [9.173, 5.46, 5.637], [9.902, 0.082, 11.987], [2.057, 3.175, 7.625], [10.387, 9.056, 6.044], [0.813, 9.757, 10.027], [5.102, 0.3, 6.03], [7.122, 8.44, 13.047], [5.566, 8.991, 8.38], [1.189, 4.912, 10.175], [0.924, 10.171, 11.607], [7.986, 3.645, 11.448], [7.103, 7.134, 5.547], [8.546, 6.034, 14.776], [1.957, 2.213, 5.211], [8.37, 6.42, 10.842], [1.336, 4.87, 5.727], [5.795, 9.606, 9.836], [7.933, 7.552, 11.922], [2.854, 5.637, 12.122], [9.776, 6.842, 10.059], [2.979, 1.47, 9.442], [7.192, 0.652, 11.485], [8.419, 2.507, 17.158], [0.031, 1.314, 14.254], [4.756, 10.088, 18.775], [1.304, 7.252, 21.294], [9.932, 8.145, 17.98], [10.082, 3.696, 17.976], [8.304, 5.886, 22.77], [10.054, 4.587, 22.399], [4.806, 2.003, 21.297], [4.806, 5.883, 22.766], [10.373, 5.604, 18.596], [6.25, 7.772, 17.118], [1.472, 2.814, 17.723], [10.373, 5.465, 14.682], [6.552, 9.836, 22.396], [6.557, 4.59, 22.397], [5.05, 5.768, 15.36], [6.205, 8.86, 18.802], [6.552, 8.363, 21.004], [7.992, 2.758, 19.152], [1.303, 2.001, 21.298], [1.426, 6.937, 19.112], [1.303, 8.692, 22.819], [8.302, 0.634, 22.774], [9.32, 10.304, 14.937], [9.917, 10.039, 18.735], [10.052, 9.837, 22.397], [3.055, 3.112, 21.013], [10.054, 3.113, 21.011], [8.301, 8.692, 22.816], [4.807, 3.443, 22.824], [1.213, 1.528, 19.253], [1.496, 9.612, 18.087], [7.255, 4.105, 16.989], [4.94, 4.637, 18.746], [4.8, 0.634, 22.769], [10.054, 8.363, 21.007], [3.054, 8.364, 21.007], [7.871, 9.594, 16.303], [8.303, 7.251, 21.292], [3.443, 5.935, 18.657], [9.58, 3.367, 15.436], [4.803, 7.251, 21.292], [3.055, 4.587, 22.399], [10.203, 8.659, 15.548], [1.305, 5.882, 22.767], [0.615, 3.799, 13.657], [6.905, 4.513, 18.872], [3.238, 1.849, 17.686], [0.199, 6.097, 16.599], [1.256, 8.01, 16.873], [5.467, 6.146, 12.427], [8.305, 3.444, 22.824], [8.092, 9.445, 19.177], [10.051, 5.834, 20.812], [1.942, 4.568, 18.407], [8.304, 2.0, 21.299], [3.208, 7.119, 17.012], [1.303, 3.441, 22.827], [3.046, 0.585, 20.813], [8.346, 6.046, 18.682], [3.054, 5.836, 20.813], [10.05, 0.585, 20.814], [2.953, 0.299, 18.737], [4.803, 8.691, 22.82], [6.551, 0.585, 20.813], [4.825, 7.6, 15.601], [9.765, 0.814, 17.214], [1.301, 0.632, 22.771], [6.556, 5.835, 20.809], [6.557, 3.114, 21.01], [3.052, 9.838, 22.397], [6.792, 1.037, 17.477], [6.795, 0.27, 16.152], [5.515, 10.178, 15.66], [8.389, 7.473, 16.491], [5.838, 9.203, 12.398], [4.859, 7.348, 19.297], [8.217, 9.479, 13.599], [0.313, 2.727, 14.714], [6.582, 5.288, 13.962], [2.309, 8.841, 15.287], [1.483, 2.705, 15.709], [7.694, 1.248, 15.281]]}, "structure_after_r2SCAN": {"cell_angstrom": [10.5, 10.5, 28.0], "elements": "O O O O O O O O O O Si O O Si O Si O Si Si Si O O Si O Si Si O O O O O O O O O Si Si Si Si O O O O Si Si Si Si O O O O O O Si O Si Si Si O Si Si O O O Si O O O O O O O Hf O O Hf O O O Hf Hf O Hf O Hf Hf Hf Hf O Hf O O Hf O O O Hf Hf Hf O O O O O O O O O O O O Hf Hf O Hf Hf O O O Hf O O Hf O O O O O Hf O O O O O O Hf O O Hf O O O O Hf O P O Yb O O O P Yb O O O", "tags": "000000101001100110010111001110000001011111110011010100101011101010111111111211222211112211212122112222211112221211221211111121212122122122112222111111111111", "positions_angstrom": [[5.554, 1.892, 6.15], [6.562, 4.452, 5.641], [10.26, 9.547, 7.587], [0.335, 1.472, 8.706], [4.855, 10.169, 7.514], [3.696, 0.195, 5.173], [8.777, 5.028, 11.685], [0.95, 10.071, 5.26], [1.33, 8.97, 12.634], [6.982, 8.707, 7.615], [5.445, 3.518, 6.444], [3.457, 7.615, 13.568], [6.438, 7.544, 14.386], [2.313, 3.588, 6.077], [0.058, 5.784, 7.852], [3.51, 7.011, 9.439], [3.08, 3.203, 11.256], [0.138, 5.9, 6.238], [1.889, 1.726, 8.309], [3.939, 6.756, 12.212], [4.656, 7.613, 8.419], [1.904, 7.165, 9.08], [1.866, 8.072, 13.854], [7.526, 3.582, 9.816], [2.177, 0.62, 5.634], [10.296, 10.442, 8.915], [6.861, 3.572, 12.568], [1.906, 0.876, 11.809], [9.007, 2.351, 11.42], [8.821, 9.131, 5.556], [3.919, 3.954, 5.986], [5.776, 3.847, 8.034], [0.394, 7.495, 5.888], [2.238, 0.575, 7.242], [6.264, 9.827, 5.374], [5.753, 10.307, 11.284], [7.304, 8.705, 6.002], [3.144, 1.594, 11.045], [0.581, 6.188, 9.323], [0.925, 6.749, 13.986], [8.85, 0.205, 9.6], [7.027, 5.998, 9.96], [3.741, 7.711, 10.899], [2.661, 4.686, 10.78], [7.601, 5.665, 6.084], [6.919, 4.729, 8.838], [8.689, 0.799, 11.119], [4.523, 0.853, 11.455], [7.612, 5.646, 7.706], [3.695, 5.384, 9.681], [9.173, 5.46, 5.637], [9.836, 0.018, 11.982], [2.057, 3.175, 7.625], [10.387, 9.056, 6.044], [0.793, 9.739, 10.03], [5.102, 0.3, 6.03], [7.017, 8.343, 13.075], [5.566, 8.991, 8.38], [1.162, 4.885, 10.15], [0.866, 10.142, 11.613], [7.962, 3.599, 11.419], [7.103, 7.134, 5.547], [8.358, 5.854, 14.774], [1.957, 2.213, 5.211], [8.343, 6.382, 10.864], [1.336, 4.87, 5.727], [5.757, 9.575, 9.852], [7.872, 7.481, 11.965], [2.775, 5.612, 12.109], [9.753, 6.804, 10.091], [2.95, 1.442, 9.462], [7.144, 0.59, 11.488], [8.104, 2.291, 17.131], [-0.173, 1.152, 14.329], [4.317, 9.911, 18.787], [0.97, 7.106, 21.202], [9.616, 7.816, 17.938], [9.741, 3.529, 17.887], [7.97, 5.74, 22.678], [9.72, 4.441, 22.307], [4.472, 1.856, 21.205], [4.472, 5.737, 22.674], [10.056, 5.459, 18.486], [5.949, 7.621, 17.122], [1.15, 2.715, 17.64], [10.194, 5.37, 14.582], [6.218, 9.689, 22.304], [6.223, 4.444, 22.305], [4.872, 5.669, 15.284], [5.842, 8.768, 18.753], [6.218, 8.217, 20.912], [7.678, 2.553, 19.108], [0.969, 1.855, 21.206], [1.134, 6.773, 19.029], [0.969, 8.546, 22.727], [7.968, 0.488, 22.682], [9.13, 10.158, 15.041], [9.563, 9.72, 18.698], [9.718, 9.691, 22.305], [2.721, 2.966, 20.921], [9.72, 2.967, 20.919], [7.967, 8.546, 22.724], [4.473, 3.297, 22.731], [0.936, 1.456, 19.193], [1.118, 9.388, 18.115], [6.853, 3.789, 16.952], [4.594, 4.444, 18.702], [4.466, 0.487, 22.677], [9.72, 8.216, 20.915], [2.72, 8.218, 20.915], [7.632, 9.356, 16.283], [7.969, 7.105, 21.2], [3.133, 5.779, 18.597], [9.162, 3.123, 15.386], [4.469, 7.105, 21.2], [2.721, 4.441, 22.307], [10.002, 8.505, 15.573], [0.971, 5.736, 22.675], [0.154, 3.646, 13.553], [6.56, 4.298, 18.802], [2.805, 1.601, 17.434], [0.03, 5.89, 16.514], [0.998, 7.799, 16.841], [5.371, 6.147, 12.393], [7.971, 3.298, 22.732], [7.78, 9.1, 19.172], [9.717, 5.688, 20.719], [1.624, 4.416, 18.388], [7.97, 1.854, 21.207], [2.95, 6.924, 16.939], [0.969, 3.294, 22.734], [2.712, 0.439, 20.72], [8.014, 5.771, 18.521], [2.72, 5.69, 20.721], [9.716, 0.438, 20.722], [2.545, 0.164, 18.638], [4.47, 8.545, 22.728], [6.217, 0.439, 20.721], [4.58, 7.484, 15.558], [9.441, 0.572, 17.222], [0.967, 0.486, 22.679], [6.222, 5.689, 20.717], [6.223, 2.968, 20.918], [2.718, 9.692, 22.305], [6.472, 0.637, 17.551], [6.516, -0.016, 16.17], [5.261, 9.88, 15.631], [8.019, 7.25, 16.44], [5.761, 9.141, 12.413], [4.526, 7.202, 19.223], [8.107, 9.392, 13.629], [-0.062, 2.62, 14.671], [6.403, 5.173, 13.895], [2.113, 8.71, 15.319], [1.11, 2.833, 15.637], [7.374, 1.036, 15.365]]}, "run_times": ["melt and quench of 2 cells with the learned potential PET-MAD, 64 runs (156 atoms): 1,892 to 5,159 s each on 4 vCPUs (AMD EPYC, Intel Xeon).", "r²SCAN relaxation in VASP, 128 runs (156 atoms): 728 to 9,802 s each on 16 vCPUs (AMD EPYC, Intel Xeon).", "HSE06 single point in VASP, 4 runs (156 atoms): 1,035 to 1,265 s each on 16 vCPUs (AMD EPYC, Intel Xeon)."]}